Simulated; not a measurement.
{"formula": "BaNi2Al9", "space_group": "P6/mmm", "property": "electric field gradients and quadrupole couplings", "method": {"name": "r²SCAN", "program": "our DFT code", "known_error": "In our tests on 74 crystals, 83 quadrupole couplings of various elements lay typically 10% from the measured ones, and within 25% four times in five, though small ones can be far off."}, "notes": ["The gradients are for atoms at rest. Vzz is the tensor's principal value of largest size. A coupling is the size of eQVzz/h, for the isotope's tabulated quadrupole moment Q (Stone, IAEA, INDC(NDS)-0833, 2021). A site's number counts its element's sites in the structure's order.", "The gradient at Ni is less sure than the known error says. In our repeats of gradients over 0.3 × 10²¹ V/m² that passed our other checks, our DFT code's and VASP's sizes differed by over a quarter at 17 of 48 sites of Ni and 12 of 44 of Ir, against 4% of all others."], "caution": "Some of these results are doubtful; see the notes after them.", "values": {"sites": {"Ba": {"Vzz_1e21_V_per_m2": 0.92, "asymmetry": 0.0, "isotope": "137Ba", "quadrupole_coupling_size_MHz": 5.26, "highest_NQR_line_MHz": 2.63}, "Ni": {"Vzz_1e21_V_per_m2": -1.78, "asymmetry": 0.0, "isotope": "61Ni", "quadrupole_coupling_size_MHz": 6.96, "highest_NQR_line_MHz": 3.48}, "Al1": {"Vzz_1e21_V_per_m2": -4.72, "asymmetry": 0.38, "Vzz_axis": "at right angles to c (towards a neighbouring Ni)", "isotope": "27Al", "quadrupole_coupling_size_MHz": 16.7, "highest_NQR_line_MHz": 4.88}, "Al2": {"Vzz_1e21_V_per_m2": 0.54, "asymmetry": 0.06, "Vzz_axis": "at right angles to c", "isotope": "27Al", "quadrupole_coupling_size_MHz": 1.93, "highest_NQR_line_MHz": 0.577}}}, "structure": {"cell": {"a": 7.906, "c": 3.955}, "sites": [["Ba", "1a", 0, 0, 0], ["Ni", "2c", "1/3", "2/3", 0], ["Al", "3f", 0.5, 0, 0], ["Al", "6m", 0.2145, 0.429, 0.5]], "relaxed_in": "r²SCAN", "starting_structure": "a calculated one from the Materials Project"}, "ground_state": {"method": "r²SCAN", "program": "our DFT code", "energy_above_hull_meV_per_atom": 0, "magnetic_order": "none"}, "notes_on_the_results": {"notes": ["By Löwdin's projections, Al1's p orbital along the axis of Vzz holds 0.87 electrons, and the two across it 0.66 each on average; Al2's p orbital along the axis of Vzz holds 0.70 electrons, and the two across it 0.75 each on average. These counts move charge from anions to cations, so they compare only between sites with like neighbours, and to about 0.03 electron. They can explain a change of tens of percent in a gradient, but no smaller one.", "At Ba and Ni, a coarser mesh of k-points may change the gradient by up to a quarter, or by 0.04 × 10²¹ V/m² where it is small."]}, "run_times": {"this_property": ["Our DFT code, r²SCAN single point with electric field gradients (12 atoms, 1,024 k-points): 9 s on 16 vCPUs (Intel Xeon).", "Our DFT code, r²SCAN single point with electric field gradients (12 atoms, 637 k-points): 18 s on 4 vCPUs (AMD EPYC).", "Our DFT code, r²SCAN single point (12 atoms, 637 k-points): 20 s on 4 vCPUs (AMD EPYC).", "Together these used 4.9 vCPU-minutes."]}}